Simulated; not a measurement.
{"formula": "LiDyO2", "space_group": "Pnma", "property": "dielectric response", "method": {"name": "r²SCAN perturbation theory, at 0 K", "program": "our DFT code", "known_error": "In our tests against measurements, in r²SCAN, electronic permittivities of main-group and closed-shell compounds were typically 4% too high (65 crystals), and static ones under 20 were 4% off (85, mostly measured at room temperature); in oxides with 4f in the core, three electronic ones were within 7% and four static ones under 30 were 1 to 22% off."}, "notes": ["The indices and the reflectance, at normal incidence, hold well below the gap and above the vibrations, and the polarisability is by Clausius and Mossotti's relation. A single permittivity is a mean over directions, and the single index and the reflectance follow from the mean electronic permittivity. The principal indices are listed lowest first, and the birefringence is their spread.", "Tensors have x along a and y in the plane of a and b, and a Born tensor is that of the atom at its site's listed position, with a row for each direction of the field. An element's sites are numbered in the structure's order.", "The listed frequencies are harmonic, at Γ and transverse, with each degenerate set given once. Stability away from Γ wasn't calculated.", "The remaining notes are on the crystal's structure and ground state.", "Dy is calculated as trivalent, with its 4f electrons held in the core, so their moment and levels are left out. Its PAW file is pslibrary's, regenerated with an added f projector that was set by agreement with VASP.", "The gap in r²SCAN is usually too narrow, but the 4f levels that are left out, above all Pr's and Tb's, can really lie inside a wide gap, and make the real one narrower still."], "caution": "The crystal's structure or ground state is in some doubt; see the notes after the results.", "values": {"static_permittivity": 14.3, "electronic_permittivity": 3.56, "ionic_permittivity": 10.8, "refractive_index": 1.89, "principal_refractive_indices": [1.828, 1.891, 1.939], "birefringence": 0.111, "reflectance_below_the_gap": 0.094, "electronic_polarisability_Å3_per_formula_unit": 5.43, "static_permittivity_tensor": [[14.4, 0, 0], [0, 18.6, 0], [0, 0, 9.97]], "electronic_permittivity_tensor": [[3.57, 0, 0], [0, 3.76, 0], [0, 0, 3.34]], "born_charges_e": [{"site": "Li", "mean": 1.0, "tensor": [[0.92, 0, -0.01], [0, 0.94, 0], [0.01, 0, 1.13]]}, {"site": "Dy", "mean": 3.73, "tensor": [[3.8, 0, -0.15], [0, 4.12, 0], [-0.33, 0, 3.27]]}, {"site": "O1", "mean": -2.31, "tensor": [[-2.36, 0, 0.01], [0, -2.48, 0], [0.02, 0, -2.08]]}, {"site": "O2", "mean": -2.42, "tensor": [[-2.36, 0, 0.85], [0, -2.57, 0], [0.87, 0, -2.33]]}], "infrared_active_frequencies_cm-1": [116, 147, 204, 239, 240, 251, 307, 332, 388, 393, 417, 434, 502, 521, 570, 613, 624], "permittivity_that_each_adds": [0.44, 0.07, 0.0, 0.62, 2.19, 4.6, 0.7, 0.32, 0.35, 0.19, 0.0, 0.54, 0.29, 0.29, 0.1, 0.04, 0.04], "other_optical_frequencies_cm-1": [57, 75, 80, 93, 143, 151, 154, 204, 249, 262, 286, 287, 320, 345, 356, 365, 367, 378, 395, 395, 398, 400, 486, 495, 505, 607, 621, 682], "highest_polar_longitudinal_frequency_cm-1": 708}, "structure": {"cell": {"a": 11.147, "b": 3.366, "c": 5.266}, "sites": [["Li", "4c", 0.0665, 0.25, 0.0962], ["Dy", "4c", 0.3597, 0.25, 0.0457], ["O", "4c", 0.0266, 0.25, 0.7421], ["O", "4c", 0.2049, 0.25, 0.3056]], "relaxed_in": "r²SCAN", "starting_structure": "a calculated one from the Materials Project"}, "ground_state": {"method": "r²SCAN", "program": "our DFT code", "energy_above_hull_meV_per_atom": 0, "magnetic_order_without_4f_moments": "none"}, "notes_on_the_results": {"notes": ["Of the 10.8 that the ions add to the mean permittivity, 4.60 comes from the vibration at 251 cm⁻¹ (kinetic energy 78% O and 14% Li) and 2.19 from that at 240 cm⁻¹ (63% O, 26% Dy and 11% Li). The lowest vibration that adds 0.1 or more is at 116 cm⁻¹ (76% Dy and 18% O), and adds 0.44. The polar vibrations' mean frequency, weighted by what each adds and taken over inverse squares, is 247 cm⁻¹.", "The lowest optical vibration's kinetic energy is 83% Dy and 11% O, and the highest one's 72% O and 25% Li.", "The structure's symmetry forbids piezoelectricity.", "The remaining notes are on the crystal's structure and ground state.", "Learned potentials relaxed some other structures of this formula and put them higher, and DFT didn't calculate them, so one may still be lower."]}, "run_times": {"this_property": ["Our DFT code, r²SCAN DFPT Γ-point phonons, permittivity and Born charges with their ground state (16 atoms, 48 k-points, 192-point k-mesh for the field's response in a reduced basis, 448-point k-mesh for the sum of the electric susceptibility): 2.1 min on 16 vCPUs (AMD EPYC)."]}}